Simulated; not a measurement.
{"formula": "CaCu8Zn4", "space_group": "I4/mmm", "property": "plasma frequency and Fermi velocity", "method": {"name": "r²SCAN", "program": "The DFT code and BoltzTraP2 26.3.1", "known_error": "In our tests on 28 metals, its plasma frequencies missed the measured ones by 13% in the median and were mostly too high, most of all in the magnets Fe and FeSn, at 1.7 and 2.6 times the measured."}, "notes": ["BoltzTraP2 interpolated the bands from 780 irreducible k-points. The sums over the Fermi surface are at 300 K, without spin–orbit coupling. The plasma frequency is Drude's, unscreened. All electrons are taken to have one mean free path λ, which isn't calculated. Correlations that make electrons heavier are left out."], "structure": {"cell": {"a": 8.537, "c": 4.872}, "sites": [["Ca", "2a", 0, 0, 0], ["Cu", "8i", 0.3573, 0, 0], ["Cu", "8j", 0.2729, 0.5, 0], ["Zn", "8f", 0.25, 0.25, 0.25]], "relaxed_in": "r²SCAN", "starting_structure": "a calculated one from the Alexandria database"}, "values": {"plasma_frequency_eV": 6.15, "rms_fermi_velocity_1e5_m_per_s": 7.82, "resistivity_times_mean_free_path_1e-16_ohm_m2": 10.7, "lowest_plasma_frequency_eV": 5.77, "highest_plasma_frequency_eV": 6.33, "resistivity_times_mean_free_path_along_best_axis_1e-16_ohm_m2": 10.3, "resistivity_times_mean_free_path_along_worst_axis_1e-16_ohm_m2": 11.8}, "ground_state": {"method": "r²SCAN", "program": "dft", "energy_above_hull_meV_per_atom": 45, "magnetic_order": "none"}, "notes_on_the_results": {"notes": ["The plasma frequency is 6.33 eV in the ab plane and 5.77 along c, with a root mean square of 6.15. On their own k-mesh, these sums have 0.32 states per eV and atom at the Fermi level.", "The resistivity times λ is 10.3 × 10⁻¹⁶ Ω m² in the ab plane and 11.8 along c, with a harmonic mean of 10.7."]}, "run_times": {"this_property": ["r²SCAN single point with band energies (13 atoms, 256 k-points, bands at 60 k-points): 37 s on 4 vCPUs (Intel Xeon).", "r²SCAN single point with band energies, 6 runs (13 atoms, 256 k-points): from 10 s (bands at 120 k-points) to 42 s (bands at 780 k-points) on 16 vCPUs, summing to 2.6 min.", "BoltzTraP2, band interpolation and Boltzmann transport, 4 runs (13 atoms, 6 bands): from 9 s (120 irreducible k-points) to 13 s (780 irreducible k-points) on 4 vCPUs (Intel Xeon), summing to 43 s.", "Together these used 47 vCPU-minutes."]}}